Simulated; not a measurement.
{"material": "amorphous Si₄₄H₃₀C₁₉O₇ at 2.209 g/cm³", "nominal_atomic_percent": {"C": 19.0, "H": 30.0, "O": 7.0, "Si": 44.0}, "how_its_cells_were_made": "Learned potentials (NEPs) cooled 6 melts of about 126 atoms (starting temperature 3100 to 3600 K) at 6.7 to 31 K/ps, at the stated density. Of several coolings of each, the amorphous one of lowest energy was annealed by the learned potential PET-MAD. The amorphous ones were 1 from NEP89 and 5 from the NEP fitted to PBEsol. VASP, in r²SCAN+rVV10 without spin, then relaxed each glass's atoms at 0 K. Springs hindered gas molecules from forming while it was hot, and O from bonding to C or H. The density is an input. So fast a quench leaves far more dangling bonds than a real film has, and the composition may really crystallise or unmix.", "cell": "Number 3 of 6. One cell's values scatter about the glass's.", "atoms_in_the_cell": {"C": 24, "H": 38, "O": 9, "Si": 55}, "structure": {"method": "A learned potential's quench, last relaxed in r²SCAN+rVV10 by our DFT code.", "cubic_cell_side_angstrom": 11.485, "positions_angstrom": {"C": [[9.52, 5.21, 3.94], [7.68, 7.74, 4.5], [1.57, 11.48, 10.85], [1.86, 8.71, 0.68], [9.29, 10.28, 5.75], [0.12, 6.95, 2.42], [9.95, 9.49, 2.93], [10.62, 7.73, 5.27], [7.58, 4.21, 1.86], [1.47, 9.3, 3.77], [8.56, 7.06, 1.69], [1.22, 8.02, 9.18], [11.46, 5.83, 7.24], [8.45, 5.88, 6.7], [5.52, 6.57, 2.34], [5.55, 4.81, 11.19], [0.77, 9.84, 6.74], [0.1, 0.37, 4.6], [2.2, 7.55, 6.31], [10.72, 8.65, 11.41], [0.21, 11.39, 1.65], [3.93, 9.72, 10.16], [6.44, 4.77, 4.6], [9.75, 8.4, 8.2]], "H": [[3.84, 7.41, 8.77], [5.1, 11.21, 6.04], [7.73, 10.36, 8.12], [2.4, 3.12, 7.43], [3.06, 0.16, 8.52], [5.33, 2.26, 4.74], [3.03, 3.95, 0.52], [7.06, 9.33, 0.42], [2.22, 1.21, 6.21], [2.87, 3.36, 9.8], [3.07, 5.4, 2.36], [5.79, 8.64, 8.49], [2.21, 2.11, 3.97], [4.75, 2.24, 0.27], [6.38, 1.83, 9.75], [4.64, 2.03, 8.09], [7.9, 11.39, 10.95], [1.21, 4.44, 1.75], [6.56, 5.96, 8.83], [0.81, 2.42, 0.54], [2.66, 1.4, 1.58], [5.78, 11.01, 3.05], [10.05, 1.98, 0.65], [8.74, 0.2, 8.91], [4.34, 5.48, 8.74], [6.56, 1.7, 1.94], [10.17, 5.36, 9.64], [10.77, 1.32, 10.17], [4.71, 3.78, 6.53], [7.55, 10.54, 1.68], [5.56, 11.02, 8.44], [6.7, 9.05, 2.35], [4.12, 0.95, 10.49], [7.04, 0.38, 5.14], [1.06, 1.2, 8.48], [4.45, 0.44, 1.29], [7.97, 3.4, 10.66], [9.52, 2.36, 8.96]], "O": [[2.34, 5.44, 8.47], [10.28, 4.81, 1.18], [4.86, 3.81, 2.28], [0.46, 3.63, 9.02], [10.52, 0.85, 7.17], [4.19, 7.32, 11.42], [0.79, 6.07, 11.32], [11.15, 10.58, 9.15], [4.58, 9.42, 1.43]], "Si": [[6.7, 2.87, 4.69], [11.48, 9.22, 8.33], [4.53, 10.83, 2.28], [9.09, 4.12, 6.97], [7.4, 4.48, 0.03], [10.02, 1.09, 1.83], [6.66, 8.38, 6.01], [2.7, 9.34, 6.9], [0.78, 5.03, 5.58], [1.72, 8.0, 2.43], [9.03, 5.27, 2.17], [8.45, 9.47, 7.2], [8.7, 10.87, 2.52], [9.26, 8.43, 10.14], [2.04, 3.85, 8.67], [0.63, 10.13, 0.35], [0.82, 8.52, 5.42], [3.64, 8.84, 0.24], [0.29, 5.48, 1.29], [5.12, 5.1, 5.95], [7.53, 2.45, 6.85], [10.17, 8.09, 1.7], [3.0, 10.45, 3.98], [5.94, 2.59, 8.55], [9.34, 8.81, 4.55], [3.02, 8.63, 8.98], [8.03, 5.88, 4.86], [1.45, 6.69, 7.86], [4.6, 9.86, 5.66], [7.05, 7.68, 2.73], [10.32, 3.76, 4.95], [5.42, 4.72, 9.38], [9.17, 1.28, 8.02], [6.06, 4.84, 2.78], [7.92, 6.8, 11.38], [10.75, 4.63, 8.48], [3.62, 6.63, 2.98], [4.46, 3.62, 0.69], [1.89, 0.9, 4.79], [3.2, 11.4, 9.99], [8.43, 0.13, 4.69], [1.41, 1.09, 0.87], [10.02, 6.99, 6.92], [11.02, 6.35, 4.11], [0.09, 10.51, 3.25], [0.37, 0.52, 9.59], [5.55, 6.56, 0.43], [6.7, 6.3, 7.21], [7.55, 9.98, 10.66], [7.74, 2.41, 2.55], [5.63, 9.84, 9.36], [10.97, 11.1, 6.14], [0.79, 7.68, 10.96], [3.02, 6.16, 5.3], [10.22, 1.6, 4.07]]}}, "density": {"method": "It's an input.", "g_per_cm3": 2.21}, "pressure": {"method": "The static pressure at that density, in r²SCAN+rVV10 by our DFT code.", "known_error": "It was within 1.5 GPa of VASP's in 19 films. It depends on the quench, and isn't a prediction of a deposited film's stress.", "gpa": 0.7}, "thermal_conductivity": {"method": "Calculated by the harmonic theory of Allen and Feldman, in r²SCAN+rVV10 without spin, by our plane-wave PAW DFT code. That relaxed the cell's atoms again at its volume, to 0.003 eV/Å, and found its force constants by perturbation theory, at 500 eV and the k-point (¼, ¼, ¼). They were interpolated to 4×4×4 wavevectors, with the long-ranged forces of the Born charges. A mode's diffusivity sums its couplings to the others by the heat flux, and we gave that sum's delta function a Gaussian's standard deviation of 1.6 meV, which is four spacings of the lower half of the modes. The modes have Bose–Einstein statistics, and the structure is frozen at every temperature. Anharmonicity, the long free paths of sound waves, any electrons' heat and a film's interfaces are left out.", "known_error": "It failed its check, and can read far too low. For 17 films of silicon nitride, silicon and carbon at room temperature, it gave a median 0.7 of the measured value, and 0.4 to 1.0 for eight in ten. It told them apart no better than one constant does. Hydrogenated silicon came out at a third of the measured value, and a bulk diamond-like carbon at under a tenth. Three carbon films read 0.8 to 1.5 at room temperature, and 0.4 to 0.9 at 100 K.", "at_300_k_w_per_m_k": 0.565, "along_x_y_and_z_at_300_k_w_per_m_k": [0.614, 0.416, 0.664], "by_temperature_w_per_m_k": {"100 K": 0.267, "150 K": 0.379, "200 K": 0.46, "250 K": 0.52, "300 K": 0.565, "400 K": 0.624, "500 K": 0.66, "600 K": 0.682}}, "dielectric_response": {"method": "Perturbation theory in r²SCAN+rVV10 by our DFT code, on a shifted 2×2×2 mesh, with the ions' part from the harmonic modes at Γ. One soft mode can dominate that part in a cell.", "known_error": "These weren't checked against measurements, and defect levels in a quenched cell's gap can inflate them. In 16 cells the electronic constant was a median 7% above that of a method in VASP, and the static one 11%.", "electronic_dielectric_constant": 6.12, "static_dielectric_constant": 9.13, "mean_born_charges_e": {"C": -2.48, "H": -0.49, "O": -2.15, "Si": 1.77}}, "run_times": ["r²SCAN+rVV10 relaxation, perturbation theory with a field and Allen–Feldman sums in our DFT code (126 atoms): 905 s on 16 vCPUs (AMD EPYC)."]}